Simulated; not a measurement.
{"series": "Loss of X from Si(OiPr)X3 as a radical, in the gas", "what_changes": "the ligand X", "about": "These values are gathered from the members' own records, and the series may have further members that aren't given here. A pair of members is compared in the methods that have both. The methods disagree on it if two put it in opposite orders, each by more than any stated margin, and it's otherwise too close to tell if one is within that margin. Signs are counted likewise. A percentage is null where the mean size is within the margin. Agreement between methods doesn't show that they're right.", "quantities": [{"quantity": "the reaction's enthalpy at 298 K, in kJ/mol", "methods_and_checks": ["Single points, in Gaussian bases, on PBE0-D3(BJ) structures, with shared vibrational and spin–orbit terms. CCSD(T) is in a triple-zeta basis, with MP2's correction to quadruple zeta. A member may never have been made. The check that follows covers only the members that are marked as within it. On 36 measured main-group bond enthalpies (nearly all to H, halogens or alkyls, and none of them to Ga or In), ωB97M-V is off by a mean of 10 kJ/mol (3.1%), and passes the marks that were set beforehand."], "members": [{"member": "SiH3(OiPr) (X = H)", "note": "It's within the check.", "ωB97M-V": 387.7, "PBE0-D3(BJ)": 364.3, "r²SCAN-D4": 365.2, "ωB97M(2)": 386.9, "CCSD(T)": 386.4}, {"member": "SiMe3(OiPr) (X = Me)", "note": "It's within the check.", "ωB97M-V": 399.2, "PBE0-D3(BJ)": 375.7, "r²SCAN-D4": 359.6, "ωB97M(2)": 396.1, "CCSD(T)": 388.4}, {"member": "SiF3(OiPr) (X = F)", "note": "It's within the check.", "ωB97M-V": 685.0, "PBE0-D3(BJ)": 656.3, "r²SCAN-D4": 665.9, "ωB97M(2)": 678.7, "CCSD(T)": 688.3}, {"member": "SiCl3(OiPr) (X = Cl)", "note": "It's within the check.", "ωB97M-V": 477.8, "PBE0-D3(BJ)": 457.9, "r²SCAN-D4": 456.4, "ωB97M(2)": 472.9, "CCSD(T)": 467.5}, {"member": "Si(NMe2)3(OiPr) (X = NMe2, dimethylamido)", "ωB97M-V": 429.1, "PBE0-D3(BJ)": 396.7, "r²SCAN-D4": 379.6, "ωB97M(2)": 426.0, "CCSD(T)": 423.4}, {"member": "Si(OMe)3(OiPr) (X = OMe, methoxo)", "ωB97M-V": 521.2, "PBE0-D3(BJ)": 487.5, "r²SCAN-D4": 481.2, "ωB97M(2)": 520.2, "CCSD(T)": 525.9}], "agreement": {"margin": 4.0, "all methods": {"on_each_member's_sign": {"agree": 6, "disagree": 0}, "on_each_pair's_order": {"agree": 14, "disagree": 1}}, "PBE0-D3(BJ) against ωB97M-V": {"on_each_member's_sign": {"agree": 6, "disagree": 0}, "on_each_pair's_order": {"agree": 15, "disagree": 0}, "mean_difference": -26.9, "mean_absolute_difference_as_percent_of_the_mean_size": 5.6, "mean_absolute_difference_in_changes_between_members_as_percent_of_their_mean_size": 5.3}, "r²SCAN-D4 against ωB97M-V": {"on_each_member's_sign": {"agree": 6, "disagree": 0}, "on_each_pair's_order": {"agree": 14, "disagree": 1}, "mean_difference": -32.0, "mean_absolute_difference_as_percent_of_the_mean_size": 6.6, "mean_absolute_difference_in_changes_between_members_as_percent_of_their_mean_size": 11.8}, "ωB97M(2) against ωB97M-V": {"on_each_member's_sign": {"agree": 6, "disagree": 0}, "on_each_pair's_order": {"agree": 15, "disagree": 0}, "mean_difference": -3.2, "mean_absolute_difference_as_percent_of_the_mean_size": 0.7, "mean_absolute_difference_in_changes_between_members_as_percent_of_their_mean_size": 2.1}, "CCSD(T) against ωB97M-V": {"on_each_member's_sign": {"agree": 6, "disagree": 0}, "on_each_pair's_order": {"agree": 14, "disagree": 0, "too_close_to_tell": 1}, "mean_difference": -3.35, "mean_absolute_difference_as_percent_of_the_mean_size": 1.2, "mean_absolute_difference_in_changes_between_members_as_percent_of_their_mean_size": 6.5}}}, {"quantity": "the length of the bond that breaks, in Å", "methods_and_checks": ["Relaxed in PBE0-D3(BJ), in the DFT code. On 33 measured gas-phase bond lengths, PBE0-D3(BJ) is off by a mean of 0.009 Å (0.5%), and passes the marks that were set beforehand."], "members": [{"member": "SiH3(OiPr) (X = H)", "PBE0-D3(BJ)": 1.49}, {"member": "SiMe3(OiPr) (X = Me)", "PBE0-D3(BJ)": 1.871}, {"member": "SiF3(OiPr) (X = F)", "PBE0-D3(BJ)": 1.575}, {"member": "SiCl3(OiPr) (X = Cl)", "PBE0-D3(BJ)": 2.036}, {"member": "Si(NMe2)3(OiPr) (X = NMe2, dimethylamido)", "PBE0-D3(BJ)": 1.718}, {"member": "Si(OMe)3(OiPr) (X = OMe, methoxo)", "PBE0-D3(BJ)": 1.626}]}]}